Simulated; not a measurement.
{"formula": "Cs2Pu3O8(SeO3)2", "space_group": "P-1", "property": "magnetic ground state among collinear orders", "method": {"name": "r²SCAN", "program": "dft", "known_error": "On compounds of Ce, Yb and the actinides in our tests, it told rightly whether a magnet has a net moment or is an antiferromagnet in 29 of 41, and gave moments to 30 of 43 that have no magnetic order."}, "notes": ["The moments are spins alone, and a site's is that within a sphere whose radius is about 0.4 of its atom's shortest bond.", "A label such as Pu1 counts that element's sites, in the structure's order.", "The values with spin–orbit coupling rest on a further run, with no atom moved and the spins started along c. All the others leave it out. A small change in an actinide's spin doesn't show that the coupling matters little.", "A partly filled 5f shell has several states in r²SCAN, and a calculation can end in one that is up to 0.1 eV per atom above the lowest, with another gap and another ranking of the magnetic orders.", "The moments on plutonium are the spins alone, without the orbital moment, which opposes the spin and is usually as large or larger. The real moments on plutonium, and their order, may be quite different, or they may vanish.", "r²SCAN puts the filled 5f levels of plutonium too high and the empty ones too low, so the real gap may be much wider than r²SCAN's, as it was by 1.5 to 2 eV in our tests of three dioxides."], "caution": "Some of these results are doubtful; see the notes after them.", "values": {"magnetic_order": "ferromagnetic", "kind_of_order_is_decided_in_this_method": false, "net_moment_μB_per_formula_unit": 6.0, "magnetisation_T": 0.17, "site_moments_μB": {"Pu1": 1.71, "Pu2": 1.66, "O2": -0.1, "O4": -0.05, "O6": -0.1, "O7": -0.1}, "with_spin_orbit": {"sizes_of_spin_moments_μB": {"Pu": 1.55}, "net_spin_moment_μB_per_formula_unit": 5.62}, "without_it_on_the_same_k_points": {"sizes_of_spin_moments_μB": {"Pu": 1.68}, "net_spin_moment_μB_per_formula_unit": 6.0}, "list_of_orders": [{"order": "spins opposed in none of the Pu2–Pu2 pairs at 3.68 Å, none at 5.89 Å and all at 6.79 Å", "energy_meV_per_magnetic_atom": -0.4}, {"order": "spins opposed in none of the Pu2–Pu2 pairs at 3.68 Å, all at 5.89 Å and all at 6.79 Å", "energy_meV_per_magnetic_atom": -0.2}, {"order": "parallel spins", "energy_meV_per_magnetic_atom": 0}, {"order": "spins opposed in none of the Pu2–Pu2 pairs at 3.68 Å, all at 5.89 Å and none at 6.79 Å", "energy_meV_per_magnetic_atom": 0.0}, {"order": "spins opposed in all of the Pu2–Pu2 pairs at 3.68 Å, all at 5.89 Å and all at 6.79 Å", "energy_meV_per_magnetic_atom": 5.3}]}, "structure": {"cell": {"a": 6.924, "b": 7.654, "c": 8.723, "alpha": 112.08, "beta": 99.41, "gamma": 101.41}, "sites": [["Cs", "2i", 0.2825, 0.6597, 0.1938], ["Pu", "1a", 0, 0, 0], ["Pu", "2i", 0.4058, 0.8049, 0.7803], ["Se", "2i", 0.1451, 0.3167, 0.4315], ["O", "2i", 0.0374, 0.7133, 0.7429], ["O", "2i", 0.0705, 0.1845, 0.9267], ["O", "2i", 0.2768, 0.5542, 0.4962], ["O", "2i", 0.3135, 0.969, 0.0171], ["O", "2i", 0.281, 0.1851, 0.3143], ["O", "2i", 0.3683, 0.9756, 0.6954], ["O", "2i", 0.4336, 0.6231, 0.8552]], "relaxed_in": "r²SCAN", "starting_structure": "a guess, made by putting other elements into another crystal's structure, and relaxing or resizing it with learned potentials"}, "ground_state": {"method": "r²SCAN", "program": "dft", "energy_above_hull_meV_per_atom": 0}, "notes_on_the_results": {"notes": ["By their coarse meshes of k-points, the list's energies can be several meV off.", "The crystal's relaxation moved far from the starting structure.", "The magnetic order is undecided, since the lowest states are too close to rank with confidence. One of them has opposed spins and no net moment, and the values are for another.", "This is the lowest state found from 19 collinear starts. The list's distances and energies, per Pu, are from rougher runs with fewer k-points, on the structure relaxed from parallel spins. With the full k-points, and relaxed only where that promised a gain, the best other state lies within 0.1 meV per Pu of it. In the rougher runs, an opposed order at −0.2 meV per Pu has a gap in r²SCAN that is 0.06 eV wider than parallel spins'. The list leaves out further states, from +2.7 up."]}}